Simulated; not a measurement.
{"formula": "ScTiSbO6", "space_group": "P-31c", "property": "electric field gradients and quadrupole couplings", "method": {"name": "r²SCAN", "program": "dft", "known_error": "In our tests on 74 crystals, 83 quadrupole couplings of various elements lay typically 10% from the measured ones, and within 25% four times in five, though small ones can be far off."}, "notes": ["The gradients are for atoms at rest. Vzz is the tensor's principal value of largest size. A coupling is the size of eQVzz/h, for the isotope's tabulated quadrupole moment Q (Stone, IAEA, INDC(NDS)-0833, 2021).", "Spin–orbit coupling is left out, which can move the gradients at and beside Sb. In our tests it moved some heavy elements' by next to nothing, and Bi's in Bi₂Se₃ by over half.", "The remaining notes are on the crystal's structure and ground state.", "In a wide-gap oxide of Ti, V, Nb, Ta, Mo or W, the gap in r²SCAN is typically 0 to 15% below the measured edge of absorption, by our tests."], "values": {"sites": {"Sc": {"Vzz_1e21_V_per_m2": 0.05, "asymmetry": 0.0, "isotope": "45Sc", "quadrupole_coupling_size_MHz": 0.266, "highest_NQR_line_MHz": 0.057}, "Ti": {"Vzz_1e21_V_per_m2": 1.99, "asymmetry": 0.0, "isotope": "49Ti", "quadrupole_coupling_size_MHz": 11.9, "highest_NQR_line_MHz": 2.55}, "Sb": {"Vzz_1e21_V_per_m2": 3.39, "asymmetry": 0.0, "Vzz_axis": "along c", "isotope": "121Sb", "quadrupole_coupling_size_MHz": 44.5, "highest_NQR_line_MHz": 13.3}, "O": {"Vzz_1e21_V_per_m2": 6.9, "asymmetry": 0.71, "isotope": "17O", "quadrupole_coupling_size_MHz": 4.27, "highest_NQR_line_MHz": 1.19}}}, "structure": {"cell": {"a": 5.103, "c": 9.12}, "sites": [["Sc", "2b", 0, 0, 0], ["Ti", "2c", "1/3", "2/3", 0.25], ["Sb", "2d", "2/3", "1/3", 0.25], ["O", "12i", 0.0025, 0.3497, 0.1334]], "relaxed_in": "r²SCAN", "starting_structure": "a calculated one from the Alexandria database"}, "ground_state": {"method": "r²SCAN", "program": "dft", "energy_above_hull_meV_per_atom": 58, "magnetic_order": "none"}, "notes_on_the_results": {"notes": ["By Löwdin's projections, Sb's p orbital along the axis of Vzz holds 0.58 electrons, and the two across it 0.60 each on average. These counts move charge from anions to cations, so they compare only between sites with like neighbours, and to about 0.03 electron. In our tests an imbalance of under 0.2 electron followed the gradient poorly."]}, "run_times": {"this_property": ["r²SCAN single point with electric field gradients (18 atoms, 256 k-points): 14 s on 4 vCPUs (AMD EPYC).", "r²SCAN single point (18 atoms, 256 k-points): 16 s on 4 vCPUs (AMD EPYC).", "Together these used 2.0 vCPU-minutes."]}}